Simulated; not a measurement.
{"formula": "Y2CuAu3Si4", "space_group": "P-4m2", "property": "Mössbauer parameters", "of": {"nucleus": "197Au"}, "method": {"name": "r²SCAN", "program": "dft", "known_error": "Those of linear gold(I) were 11 to 38% too small, and those of square-planar gold(III) up to 1.9 mm/s off, most of all where the measured one is near zero."}, "notes": ["Spin–orbit coupling is left out, which can move the gradients at and beside Au. In our tests it moved some heavy elements' by next to nothing, and Bi's in Bi₂Se₃ by over half.", "The line was fitted to shifts from −1.47 to +2.45 mm/s, so one outside that range may be further off."], "structure": {"cell": {"a": 4.073, "c": 10.774}, "sites": [["Y", "2g", 0, 0.5, 0.2311], ["Cu", "1a", 0, 0, 0], ["Au", "1b", 0.5, 0.5, 0], ["Au", "2g", 0, 0.5, 0.6427], ["Si", "1c", 0.5, 0.5, 0.5], ["Si", "1d", 0, 0, 0.5], ["Si", "2g", 0, 0.5, 0.8687]], "relaxed_in": "r²SCAN", "starting_structure": "a calculated one from the Alexandria database"}, "values": {"sites": {"Au1": {"isomer_shift_mm_per_s": null, "quadrupole_splitting_mm_per_s": -1.49, "Vzz_1e21_V_per_m2": -14.1, "asymmetry": 0, "Vzz_axis": "along c"}, "Au2": {"isomer_shift_mm_per_s": null, "quadrupole_splitting_mm_per_s": -1.69, "Vzz_1e21_V_per_m2": -16.0, "asymmetry": 0.02, "Vzz_axis": "along c (towards a neighbouring Si)"}}}, "ground_state": {"method": "r²SCAN", "program": "dft", "energy_above_hull_meV_per_atom": 58, "magnetic_order": "none"}, "notes_on_the_results": {"notes": ["The parameters are for atoms at rest. Velocities are for the γ ray of 77.3 keV. The splitting has the sign of eQVzz, for the ground level's tabulated quadrupole moment Q of +547 mb (Stone, IAEA, INDC(NDS)-0833, 2021). A site's number counts its element's sites in the structure's order.", "At Au1 the isomer shift comes out as +3.13 mm/s.", "At Au2 the isomer shift comes out as +4.10 mm/s.", "By Löwdin's projections in the DFT code, Au1's d orbitals hold 9.53 electrons, and dxy + dx²−y² − (dxz + dyz)/2 − dz² is +0.05, with z along the axis of Vzz; Au2's d orbitals hold 9.49 electrons, and dxy + dx²−y² − (dxz + dyz)/2 − dz² is +0.03, with z along the axis of Vzz. These counts move charge from anions to cations, so they compare only between sites with like neighbours, and to about 0.03 electron. A positive imbalance makes Vzz more positive, but uneven p orbitals, which aren't counted, often outweigh it.", "The isomer shift is against a source in Pt, from the density at the nucleus by a straight line that is fitted to the measured shifts of 12 sites. It misses those by nearly a fifth of their range, so the shift isn't given as a value."]}, "run_times": {"this_property": ["r²SCAN single point with electric field gradients (10 atoms, 2,250 k-points): 81 s on 4 vCPUs (Intel Xeon).", "r²SCAN single point with electric field gradients on a coarser k-mesh as a check (10 atoms, 968 k-points): 72 s on 4 vCPUs (Intel Xeon).", "r²SCAN single point (10 atoms, 486 k-points): 41 s on 4 vCPUs (AMD EPYC).", "Together these used 13 vCPU-minutes."]}}